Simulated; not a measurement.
{"formula": "La2Ga3Si", "space_group": "Pmm2", "property": "orbital make-up of the electronic states", "method": {"name": "r²SCAN, with Löwdin's projections of the states", "program": "our DFT code", "known_error": "In our tests on 61 crystals, our DFT code and VASP agreed within 0.05 eV on a centre and 1 point on a share nine times in ten, but another choice of orbitals often changes a share by 10 to 60% of itself, and typically moves a centre by 0.1 eV, or by 0.3 for an early metal's d and 0.7 for a metal's p."}, "notes": ["Our DFT code projects the states on free atoms' orbitals, made orthogonal by Löwdin's method, and our own script averages over energy, so counts and shares are approximate.", "A shell's centre is the mean energy of the middle 80% of its filled states, over all its element's atoms, and its marks are the means around their 10% and 90% points. Its count includes its share of the bonds, so a formally empty shell has one too.", "Energies are from the Fermi level, and states are counted down to −12 eV, or −17 for La 5d, Ga 4s, Ga 4p and Si 3p. A shell may have gaps between its marks, so its centre is a mean and needn't be a level. Weight in a distant band can pull a mark far out, and the centre too.", "Densities of states are of both spins, and are converged to about 5%, except beside narrow peaks and in dips. Those at the Fermi level are averaged over about 0.1 eV, so beside a steep edge they take in its tail.", "The rest of the states lies in shells that aren't named, such as most elements' outer s, or in no orbital, as between the atoms. Most metals' empty p shells aren't projected on, so their neighbours' counts and shares take in part of that weight.", "The d shell of La is wide enough to take in part of the neighbours' states, so its weight in the filled states and at the Fermi level can be too high.", "The f shell of La is empty in the free atom, so its count is mixed in from other states, and its weight in the filled states and at the Fermi level depends much on the projection."], "structure": {"cell": {"a": 4.227, "b": 4.492, "c": 7.317}, "sites": [["La", "1a", 0, 0, 0], ["La", "1c", 0.5, 0, 0.4914], ["Ga", "1b", 0, 0.5, 0.3296], ["Ga", "1b", 0, 0.5, 0.6649], ["Ga", "1d", 0.5, 0.5, 0.8295], ["Si", "1d", 0.5, 0.5, 0.1606]], "relaxed_in": "r²SCAN", "starting_structure": "a calculated one from the Alexandria database"}, "values": {"filled_shells": {"La 5d": {"electrons_per_atom": 2.1, "centre_eV": -1.92, "lower_mark_eV": -7.1, "upper_mark_eV": -0.3}, "La 4f": {"electrons_per_atom": 0.1, "centre_eV": -1.76, "lower_mark_eV": -5.4, "upper_mark_eV": -0.2}, "Ga 4s": {"electrons_per_atom": 1.0, "centre_eV": -7.08, "lower_mark_eV": -9.4, "upper_mark_eV": -3.7}, "Ga 4p": {"electrons_per_atom": 2.2, "centre_eV": -2.72, "lower_mark_eV": -7.4, "upper_mark_eV": -0.8}, "Si 3p": {"electrons_per_atom": 2.8, "centre_eV": -3.02, "lower_mark_eV": -6.8, "upper_mark_eV": -1.3}}, "states_at_the_fermi_level_per_eV_per_atom": 0.38, "mean_states_per_eV_per_atom_in_ranges_from_the_fermi_level": {"−1.5 to 0 eV": 0.58, "−0.3 to 0 eV": 0.38, "0 to 0.3 eV": 0.33, "0 to 1.5 eV": 0.48}, "shares_at_the_fermi_level_percent": {"La 5d": 65, "Ga 4p": 20, "La 4f": 6, "Si 3p": 5, "Ga 4s": 1, "the rest": 4}, "states_at_the_fermi_level_per_eV_per_atom_of_its_element": {"La 5d": 0.73, "La 4f": 0.063, "Ga 4s": 0.008, "Ga 4p": 0.15, "Si 3p": 0.1}}, "ground_state": {"method": "r²SCAN", "program": "our DFT code", "energy_above_hull_meV_per_atom": 0, "magnetic_order": "none"}, "notes_on_the_results": {"notes": ["Within 1.5 eV of the Fermi level the density of states, per eV and atom and averaged over about 0.1 eV, is highest (0.91) at +1.20 eV. Within 1.5 eV of the Fermi level it is lowest (0.16) at +0.55 eV."]}, "run_times": {"this_property": ["Our DFT code, r²SCAN single point with density of states (6 atoms, 360 k-points, 2,160-point k-mesh for the density of states): 58 s on 16 vCPUs (Intel Xeon)."]}}